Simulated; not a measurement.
{"formula": "BiTeO4", "space_group": "C2/c", "property": "band gap", "method": {"name": "HSE06, without phonons or spin–orbit coupling, but for the values that name the coupling", "program": "dft", "known_error": "In our tests HSE06 closed several narrow gaps, of up to 0.3 eV, and an optical one of 0.75 eV. A zero can also be false where the real crystal has a lower symmetry."}, "notes": ["The calculation keeps the crystal's symmetry, so it could miss a gap that needs orbitals or charges to order, or atoms to pair."], "values": {"band_gap_eV": 0.0, "band_gap_with_spin_orbit_eV": 0.0}, "structure": {"cell": {"a": 12.359, "b": 5.041, "c": 5.734, "beta": 102.97}, "sites": [["Bi", "4e", 0, 0.2216, 0.25], ["Te", "4c", 0.25, 0.25, 0], ["O", "8f", 0.0953, 0.0844, 0.9631], ["O", "8f", 0.1918, 0.51, 0.214]], "relaxed_in": "r²SCAN", "starting_structure": "a calculated one from the Alexandria database"}, "ground_state": {"method": "r²SCAN", "program": "dft", "energy_above_hull_meV_per_atom": 135, "band_gap_eV": 0.0, "band_gap_with_spin_orbit_eV": 0.0, "magnetic_order": "none"}, "notes_on_the_results": {"notes": ["When HSE06 is made self-consistent with spin–orbit coupling, there is still no gap.", "The remaining notes are on the crystal's structure and ground state.", "The crystal lies 135 meV per atom above another structure of this formula, one from the Materials Project in space group Cc."]}, "run_times": {"this_property": ["HSE06 single point with band energies (12 atoms, 100 k-points, bands at 7 k-points): 26 s on 16 vCPUs (AMD EPYC).", "r²SCAN+SOC single point with band energies (12 atoms, 192 k-points, with a search for the band edges over many further k-points): 25 s on 16 vCPUs (AMD EPYC).", "HSE06+SOC single point with band energies (12 atoms, 100 k-points, bands at 4 k-points): 2.0 min on 32 vCPUs (AMD EPYC).", "Together these used 78 vCPU-minutes."]}}